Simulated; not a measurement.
{"formula": "(H3O)(HF)3F", "space_group": "P-1", "property": "Bader charges", "method": {"name": "r²SCAN+rVV10, with Bader's analysis of the density", "program": "our DFT code", "known_error": "In our tests on over 100 crystals, our DFT code's and VASP's mean charges of an element differed by 0.01 e in the median, and by about 0.3 e at most, in perchlorates, where our DFT code's match a calculation with all the electrons."}, "notes": ["Sites are numbered by element in the order of the structure's list, and are given only where an element's atoms differ by 0.05 e or more.", "A Bader charge is not an oxidation state: in a salt it's usually smaller, and in an alloy it also counts how the atoms share the space.", "Our own script averages the atoms' charges, and gives any maximum of the density on a bond between two like atoms of a non-metal or metalloid to those atoms.", "The remaining notes are on the crystal's structure and ground state.", "In a crystal of molecules, the gap in r²SCAN+rVV10 was typically 35 to 45% narrower than by G₀W₀ in our tests."], "structure": {"cell": {"a": 5.374, "b": 6.049, "c": 6.731, "alpha": 101.04, "beta": 114.83, "gamma": 106.97}, "sites": [["O", "2i", 0.1044, 0.1596, 0.3952], ["H", "2i", 0.0737, 0.2713, 0.503], ["H", "2i", 0.0994, 0.9739, 0.74], ["H", "2i", 0.1044, 0.6794, 0.2479], ["H", "2i", 0.2246, 0.2583, 0.3363], ["H", "2i", 0.3774, 0.8117, 0.104], ["H", "2i", 0.4138, 0.3113, 0.1152], ["F", "2i", 0.03, 0.5964, 0.3351], ["F", "2i", 0.1966, 0.8152, 0.1173], ["F", "2i", 0.3849, 0.1792, 0.9118], ["F", "2i", 0.4288, 0.4046, 0.2618]], "relaxed_in": "r²SCAN+rVV10", "starting_structure": "a calculated one from the Materials Project"}, "values": {"mean_charges_e": {"O": -1.26, "H": 0.73, "F": -0.77}, "charges_of_unlike_sites_e": {"H1": 0.69, "H2": 0.7, "H3": 0.76, "H4": 0.7, "H5": 0.75, "H6": 0.75}, "mean_basin_volumes_Å3": {"O": 16.2, "H": 1.0, "F": 16.1}}, "ground_state": {"method": "r²SCAN+rVV10", "program": "our DFT code", "energy_above_hull_meV_per_atom": 0, "magnetic_order": "none"}, "run_times": {"this_property": ["Our DFT code, r²SCAN+rVV10 single point with Bader charges (22 atoms, 240 k-points): 12 s on 16 vCPUs (AMD EPYC)."]}}